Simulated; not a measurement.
{"formula": "Li3N", "space_group": "P6/mmm", "property": "elastic stiffness", "method": {"name": "r²SCAN, from the stresses under strains of about 1% with the atoms relaxed, at 0 K", "program": "dft", "known_error": "In our tests of r²SCAN on semiconductors and insulators without moments, the bulk modulus was typically 6% from the measured one (167 crystals), and the shear modulus 4%, mostly too high (57)."}, "notes": ["The constants are the independent ones, in Voigt's notation, with x along a and y in the plane of a and b.", "The first three moduli are a polycrystal's, as Hill's means of Reuss's and Voigt's bounds, and they give the sound speeds and the Debye temperature. The hydrostatic bulk modulus is a single crystal's, in the limit of zero pressure. The minimum conductivity is Cahill's estimate of what vibrations alone would carry in the same solid fully disordered, at high temperature, and isn't the crystal's.", "An elastically stable crystal can still have unstable vibrations.", "The remaining notes are on the crystal's structure and ground state.", "The gap in r²SCAN is typically 20 to 30% too narrow, by our tests."], "caution": "Some of these results are doubtful; see the notes after them.", "values": {"bulk_modulus_GPa": 56.3, "shear_modulus_GPa": 36.6, "young_modulus_GPa": 90.2, "poisson_ratio": 0.23, "elastically_stable": true, "elastic_constants_GPa": {"C11": 133, "C12": 30.8, "C13": 6.8, "C33": 152, "C44": 18.2}, "density_g_per_cm3": 1.33, "hydrostatic_bulk_modulus_GPa": 56.3, "bulk_modulus_bounds_GPa": [56.3, 56.3], "shear_modulus_bounds_GPa": [30.8, 42.4], "universal_anisotropy_index": 1.9, "bulk_over_shear_modulus": 1.54, "young_moduli_along_x_y_z_GPa": [126, 126, 152], "linear_compressibilities_along_x_y_z_per_TPa": [5.86, 5.86, 6.04], "longitudinal_sound_speed_km_per_s": 8.89, "transverse_sound_speed_km_per_s": 5.25, "mean_sound_speed_km_per_s": 5.81, "debye_temperature_K": 781, "minimum_lattice_thermal_conductivity_W_per_m_K": 2.2}, "measured": ["The measured Debye temperature is 670 K, from the low-temperature heat capacity, on a single crystal (Fix et al., arXiv:1712.07953, 2017).", "The measured elastic constants are C₁₁ = 114 GPa, C₃₃ = 118 GPa and C₄₄ = 17 GPa, from the measured phonon dispersion (quoted by Hossain et al., Journal of Scientific Research, 2009).", "Crystals usually soften as they warm, so a modulus that is measured at room temperature tends to lie below the true one at 0 K.", "Measured: C12 38 GPa (acoustic slopes of measured phonon dispersion curves).", "Measured: Debye temperature 670 K (alpha, hexagonal, single crystal, calorimetric, heat-pulse relaxation calorimetry).", "Measured: density 1.27 g/cm³.", "Measured: density 1.27 g/cm³ (hexagonal, 298 K)."], "structure": {"cell": {"a": 3.61, "c": 3.856}, "sites": [["Li", "1a", 0, 0, 0], ["Li", "2d", "1/3", "2/3", 0.5], ["N", "1b", 0, 0, 0.5]], "relaxed_in": "r²SCAN", "starting_structure": "a measured one from the Crystallography Open Database"}, "ground_state": {"method": "r²SCAN", "program": "dft", "energy_above_hull_meV_per_atom": 0, "magnetic_order": "none"}, "notes_on_the_results": {"notes": ["The crystal is so anisotropic that its polycrystal's shear modulus, and what follows from that, is only a rough guide."]}, "run_times": {"this_property": ["r²SCAN relaxation in a fixed cell for the elastic constants, 4 runs (4 atoms, 8×8×8 k-mesh): from 5 s (1 step) to 11 s (3 steps) on 4 vCPUs (AMD EPYC), summing to 33 s."]}}